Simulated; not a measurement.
{"defect": "a vacancy of O", "passivant": "H", "place": "2.4 Å into the amorphous In₂O₃ from interface 1, amorphous In₂O₃ under amorphous HfO₂", "stack": "amorphous HfO₂ on amorphous In₂O₃", "series": ["the passivants of one O vacancy (at O130, a vacancy of O) in a stack of amorphous HfO₂ on amorphous In₂O₃, by the passivant", "H at the O vacancy of amorphous In₂O₃ in a stack of amorphous HfO₂ on amorphous In₂O₃, by its depth at interface 1, amorphous In₂O₃ under amorphous HfO₂"], "model": "The clean cell has 250 atoms and is 11.0 × 11.0 Å in the plane. It repeats 14 Å of amorphous In₂O₃ and 12 Å of amorphous HfO₂, with no vacuum. The periodic stack has 14 Å of amorphous In₂O₃ and 12 Å of amorphous HfO₂, with two abrupt interfaces and no hydrogen. Both glasses were melted and quenched together, with walls to keep their cations from mixing, on the learned potential NEP89, and then annealed on the learned potential PET-MAD, while a restraint kept the layers from polarising along the normal. This one was chosen from 8 that r²SCAN relaxed, by their energies, gaps, built-in fields and odd coordinations. r²SCAN aged it by keeping whichever of 420 local disturbances lowered it without ordering the glass further, and relaxed its atoms and its period at a fixed area. It is one model of many possible local structures.", "method": "Plane-wave PAW DFT in our DFT code, with waves that fade out about a cutoff of 510 eV and end at 561, the one k-point (¼, ¼, ¼) and 0.01 eV of Gaussian smearing. The meta-GGA r²SCAN and the screened hybrid HSE06 each relaxed all the atoms, at a fixed lattice. The learned potential PET-MAD, which knows no charge, relaxed 52 starts of the bare defect and 86 with the passivant, and proposed their forms. Rough neutral single points, and then the relaxed states' orbitals, suggested which charges could be stable with the Fermi level between about -0.2 and 2.3 eV on HSE06's scale below. No charge past ±4 was tried, nor past ±2 in a cell that differs from the clean one only by an O atom or an added H. r²SCAN relaxed the likeliest forms, and any that were built by rule, with the charge +2 or 0 when bare and +3, +1 or 0 with the passivant. In each charge that the bare defect or the passivated one held, it also relaxed any new form among the lowest two that another learned potential found from those forms and 32 or more distortions. For the bare and the passivated defect that search had two rounds, whose starts and forms are counted together, repeats included. The second had more and other distortions, and handed up to twice as many forms to r²SCAN. HSE06 relaxed the lowest of them, and further starts. Each charge's lowest state was then solved again with a free spin and a search for lower electronic states. A charge counts only if it stays at the defect, and its periodic images are removed by this study's own solution of Komsa and Pasquarello's model for layered dielectrics. The single points are only of the charges that HSE06 holds. So small a cell can't show a shallow level. A layer's band edges are calculated apart, in the same functional on a k-mesh, and lined up by the potential at its inner atoms. They are the bulk material's, and lack a thin layer's confinement, though a monolayer's are those of the lone sheet. A crystal's have r²SCAN's shift from spin–orbit coupling, which nothing else has, and a glass's lie in the tails of its bands. No energy has vibrations or temperature.", "known_errors": "Against 10 measured activation energies of H₂'s reaction with dangling bonds and of the H's loss, with zero-point terms, HSE06 was 0.35 eV off on average (16% of their size). That missed our marks, but beat predicting no change between like cases. The others' mean misses were: HISS 0.36 eV (17%), r²SCAN 0.39 eV (18%). At the Si and Ge of a channel, its barriers counted from H₂ in the gas were on average 0.33 eV too low (21%), and its energies to free an H atom 0.48 eV too high (18%). Some of the measured barriers count from H₂ dissolved in the oxide, which could move that first error by 0.1 eV (6%) either way. Those are all in Si, SiGe, SiC or SiO₂, and no other material's, passivant's or step's energy was checked. r²SCAN's anharmonic X–H stretches were on average 2.6% from 12 measured ones, some of them on free surfaces. That failed our check, as it did no better between like cases than predicting no change. Against 10 measured levels of dangling bonds at Si and SiC under SiO₂, HSE06 was 0.58 eV off on average (28% of the gap). That failed our check, as it did no better between like cases than predicting no change. On Si its +1/0 levels were on average 0.31 eV too low (28%), and its 0/−1 levels 0.13 eV too high (12%). On SiC those of a C adatom over a second-layer C, which may not be the measured centre, were 2.01 eV too high (62%). Against 46 measured levels of main-group defects in bulk crystals, placed in the middle of such stacks' channels, HSE06 gave a value for 43, and was 0.13 eV off on average (7% of the gap). That missed our marks, but beat predicting no change between like cases. Against 24 measured levels of transition metals placed likewise, HSE06 was 0.18 eV off on average (13% of the gap). That passed our check. Against 9 measured levels in insulators, which are less surely assigned, HSE06 gave a value for 7, and was 0.54 eV off on average (8% of the insulator's calculated gap), mostly too low. That missed our marks, but beat predicting no change between like cases. Against 36 measured valence offsets at insulators, HSE06 was 0.73 eV off on average (36% of their size), mostly too low. That missed our marks, but beat predicting no change between like cases. HSE06's isotropic hyperfine couplings were a median of 22% from 9 measured ones. That missed our marks, but beat predicting no change between like cases. A 4×4 k-mesh moved r²SCAN's formation energies of seven defects by up to 0.03 eV (about 1%) in a stack on Si that is 12 Å wide, and a Si vacancy's by 0.18 eV (about 5%) in one of 11 Å. The search for forms had one round unless the method says two, and it can miss a lower one, above all in a glass. After one round, a harder search put some charge over 0.1 eV lower in r²SCAN in 18 of 70 random defects, by 0.55 eV on average (19% of those formation energies) and up to 1.3. After two, a third round did so in 8 of 50 others, by 0.47 eV on average (23% of those formation energies) and up to 1.0. A state with fewer than two unpaired electrons had our DFT code's light search for lower electronic states, and its standard one lowered none of 180 such states. In 139 defects, VASP's r²SCAN levels on the same structures differed by 0.02 eV on average (0.8% of the first layer's HSE06 gap). In 73 cases drawn at random, a wider search from another seed found a passivated form over 0.1 eV lower in r²SCAN for 21, by up to 3.44 eV (74% of its binding energy). In 69 cases, VASP's r²SCAN binding energy on the same structures differed by 0.03 eV on average (0.5%).", "notes": ["In HSE06's charge +3 the passivant has left the vacancy's neighbours, and bonds only to O112. That charge's energies and levels are those of the open vacancy with the passivant beside it.", "The lone interstitial: In HSE06's charge +1 it brings the new bonds In13–O174 and O226–H251.", "Bare: No vacancy was annealed. An ionic glass can close up around an ionised one, so charge +2 may reach lower forms, which would raise its levels. In two bulk cells of amorphous IGZO, anneals gained 0.5 to 0.9 eV, though much of that may have been the glass's own ageing.", "Bare: None of the other charges that were tried gave HSE06 a deep level in that range. This cell can't show a shallow level.", "With the passivant: In HSE06 these atoms have left their sites in the clean stack, by up to 1.7 Å: in charge +3, In44. The energies and levels of such a charge include that rearrangement.", "With the passivant: In HSE06's charge +3 the stack has rebonded well beyond the defect, and an atom over 5 Å away has moved by over 1 Å. Its energy and levels include that rearrangement.", "With the passivant: Other charges were tried only in r²SCAN, which gave none that HSE06 took up. This cell can't show a shallow level."], "conventions": "Edges, levels and orbitals count from each functional's own valence edge of amorphous In₂O₃, where that layer comes nearest to the bare defect, though a lone interstitial inside that layer counts from the edge at its own place. A built-in field makes that edge vary with depth, which moves any energy that changes the charge. A binding energy is what it takes to remove the passivant, and a reaction energy is negative where passivation gives energy off. An energy at an edge or at mid-gap has the Fermi level there in amorphous In₂O₃, and each defect in its lowest held charge. Atoms keep their numbers in the clean stack, added ones follow those, and z runs across the layers. Each near atom is at its periodic image nearest the defect, so a bond may cross the cell's edge. An IAO charge is an atom's charge in our DFT code's intrinsic atomic orbitals.", "band_edges_eV": {"HSE06": {"amorphous In₂O₃": {"valence": 0.0, "conduction": 2.04}, "amorphous HfO₂": {"valence": -0.26, "conduction": 5.3}}, "HISS": {"amorphous In₂O₃": {"valence": 0.0, "conduction": 2.96}, "amorphous HfO₂": {"valence": -0.28, "conduction": 6.07}}, "TASK": {"amorphous In₂O₃": {"valence": 0.0, "conduction": 2.02}, "amorphous HfO₂": {"valence": -0.26, "conduction": 5.06}}, "r²SCAN": {"amorphous In₂O₃": {"valence": 0.0, "conduction": 1.12}, "amorphous HfO₂": {"valence": -0.25, "conduction": 4.19}}}, "binding_energy_eV": {"against a free H atom": {"at the valence edge": {"HSE06": 5.13, "HISS": 5.64, "r²SCAN": 4.33}, "at mid-gap": {"HSE06": 4.11, "HISS": 4.16, "r²SCAN": 3.77}, "at the conduction edge": {"HSE06": 3.09, "HISS": 2.68, "r²SCAN": 3.2}}}, "effect on the gap of amorphous In₂O₃": {"bare, it has the charge +2 across the gap, as a fixed charge or an ionised donor; with the passivant, it has the charge +3 across the gap, as a fixed charge or an ionised donor, but in charge +3 the passivant has left the vacancy": ["HSE06", "HISS", "r²SCAN"]}, "lowest_held_charges_as_the_Fermi_level_rises_through_that_gap": {"bare": {"HSE06": ["+2"], "HISS": ["+2"], "TASK": ["+2"], "r²SCAN": ["+2"]}, "passivated": {"HSE06": ["+3"], "HISS": ["+3"], "r²SCAN": ["+3"]}}, "charge_transition_levels_eV": {"bare": "No deep level was found.", "passivated": "No deep level was found."}, "agreement_of_the_functionals": {"spread_of_the_binding_energy_at_mid-gap": "0.39 eV, or 9% of HSE06's binding energy", "all_give_the_reaction_with_the_elements_one_sign": true, "all_give_one_effect_on_the_gap": true}, "bare_at_mid-gap_in_HSE06": [{"charge": "+2", "net_spin_moment_mu_B": 0, "atoms": [{"atom": "In44", "bonds_angstrom": {"O104": 2.01, "O96": 2.085, "O112": 2.098, "O111": 2.228, "O239": 2.258}, "iao_charge": 1.21, "iao_charge_in_the_clean_stack": 1.23}, {"atom": "In21", "bonds_angstrom": {"O225": 2.057, "O104": 2.101, "O220": 2.126, "O89": 2.137, "O113": 2.197}, "iao_charge": 1.2, "iao_charge_in_the_clean_stack": 1.2}, {"atom": "In12", "bonds_angstrom": {"O107": 2.051, "O111": 2.077, "O61": 2.127, "O87": 2.19, "O220": 2.214}, "iao_charge": 1.2, "iao_charge_in_the_clean_stack": 1.23}, {"atom": "In29", "bonds_angstrom": {"O102": 2.065, "O112": 2.068, "O250": 2.07, "O87": 2.224, "O116": 2.453}, "iao_charge": 1.22, "iao_charge_in_the_clean_stack": 1.25}, {"atom": "In2", "bonds_angstrom": {"O223": 2.08, "O67": 2.105, "O54": 2.129, "O216": 2.273, "O122": 2.297, "O73": 2.343}, "iao_charge": 1.26, "iao_charge_in_the_clean_stack": 1.25}, {"atom": "O79", "bonds_angstrom": {"In8": 2.082, "In4": 2.127, "In48": 2.134}, "bond_angles_degrees": [106.8, 106.8, 120.4], "iao_charge": -0.81, "iao_charge_in_the_clean_stack": -0.79}, {"atom": "In8", "bonds_angstrom": {"O57": 2.068, "O79": 2.082, "O96": 2.135, "O115": 2.171, "O239": 2.287}, "iao_charge": 1.21, "iao_charge_in_the_clean_stack": 1.21}, {"atom": "O112", "bonds_angstrom": {"In29": 2.068, "In44": 2.098, "In18": 2.103}, "bond_angles_degrees": [97.4, 127.1, 133.2], "iao_charge": -0.82, "iao_charge_in_the_clean_stack": -0.81}], "distances_across_the_defect_angstrom": {"In44–In21": 3.38, "In44–In12": 3.62, "In12–In29": 3.63, "In44–In29": 3.73, "In21–In12": 3.8, "In21–In29": 4.47}, "new_bonds_angstrom": {"In2–O216": 2.27, "In13–O174": 2.28, "In29–O116": 2.45, "In44–O111": 2.23, "In51–O61": 2.25, "Hf139–O220": 2.56, "Hf139–O250": 2.35}, "broken_bonds_angstrom": {"In2–O79": 3.0, "In8–O112": 2.74, "In13–O90": 2.83, "In23–O96": 2.66, "In24–O61": 3.47, "In34–O86": 2.75, "In39–O109": 2.87, "In51–O111": 3.2, "O129–Hf131": 3.12, "Hf139–O224": 3.34, "Hf166–O197": 3.06, "Hf169–O183": 3.26}, "largest_move_of_a_host_atom_angstrom": {"within 5 Å": 1.09, "beyond": 0.54}, "included_correction_for_periodic_images_eV": 0.23}], "passivated_in_HSE06": [{"charge": "+3", "net_spin_moment_mu_B": 0, "atoms": [{"atom": "H251", "bonds_angstrom": {"O112": 0.967}, "iao_charge": 0.39}, {"atom": "In20", "bonds_angstrom": {"O97": 2.019, "O233": 2.049, "O70": 2.095, "O104": 2.131, "O66": 2.463}, "iao_charge": 1.24, "iao_charge_in_the_clean_stack": 1.24}, {"atom": "O117", "bonds_angstrom": {"In44": 2.13, "In45": 2.22, "In39": 2.231, "In23": 2.26}, "bond_angles_degrees": [93.1, 93.1, 110.0, 113.4, 118.8, 121.5], "iao_charge": -0.79, "iao_charge_in_the_clean_stack": -0.82}, {"atom": "In23", "bonds_angstrom": {"O109": 2.053, "O73": 2.113, "O78": 2.115, "O127": 2.127, "O117": 2.26}, "iao_charge": 1.24, "iao_charge_in_the_clean_stack": 1.23}, {"atom": "O96", "bonds_angstrom": {"In44": 2.034, "In8": 2.117, "In15": 2.165}, "bond_angles_degrees": [102.9, 110.7, 124.2], "iao_charge": -0.81, "iao_charge_in_the_clean_stack": -0.81}, {"atom": "O111", "bonds_angstrom": {"In44": 2.074, "In12": 2.086, "In51": 2.163, "In15": 2.47}, "bond_angles_degrees": [92.2, 97.8, 97.9, 101.6, 115.6, 139.7], "iao_charge": -0.81, "iao_charge_in_the_clean_stack": -0.82}, {"atom": "In24", "bonds_angstrom": {"O107": 2.053, "O202": 2.093, "O68": 2.13, "O84": 2.187, "O174": 2.198}, "iao_charge": 1.22, "iao_charge_in_the_clean_stack": 1.22}, {"atom": "O61", "bonds_angstrom": {"In12": 2.173, "In5": 2.198, "In7": 2.218, "In51": 2.278}, "bond_angles_degrees": [95.1, 95.4, 101.1, 101.9, 121.4, 135.6], "iao_charge": -0.82, "iao_charge_in_the_clean_stack": -0.83}], "new_bonds_angstrom": {"In11–O83": 2.23, "In16–O184": 2.27, "In23–O78": 2.12, "In27–O71": 2.33, "In29–O91": 2.3, "In44–O111": 2.07, "In44–O117": 2.13, "In48–O122": 2.38, "In51–O61": 2.28, "O112–H251": 0.97, "Hf138–O227": 2.37, "Hf168–O244": 2.56}, "broken_bonds_angstrom": {"In20–O117": 3.22, "In23–O96": 3.22, "In23–O111": 3.14, "In24–O61": 3.17, "In37–O71": 3.08, "In39–O109": 2.99, "In42–O81": 2.82, "In44–O112": 3.4, "In44–O239": 3.65, "In51–O83": 3.11, "Hf138–O184": 2.97}, "largest_move_of_a_host_atom_angstrom": {"within 5 Å": 1.68, "beyond": 1.07}, "included_correction_for_periodic_images_eV": 0.43, "near_atoms_angstrom": {"H251": [0.0, 0.0, 0.0], "O112": [0.95, 0.18, -0.03], "O89": [-1.93, -0.26, 1.54], "In18": [1.75, -1.55, 0.98], "O104": [-2.28, 0.45, -1.4], "O239": [0.35, -1.88, -1.97], "In29": [1.76, 1.52, 1.52], "O116": [0.8, -0.54, 2.67], "In8": [2.05, -0.56, -2.14], "In44": [-0.98, 1.47, -2.51], "In21": [-2.83, 1.31, 0.48], "O202": [0.28, -3.01, 0.96], "O96": [0.98, 1.09, -2.91], "O87": [1.49, 3.03, -0.14], "In5": [-0.81, -3.2, -0.73], "Hf142": [-0.98, 0.37, 3.34], "O250": [0.42, 1.99, 3.01], "In12": [-0.46, 4.05, -0.16], "O111": [-0.46, 3.45, -2.16], "In15": [1.95, 2.96, -2.38], "In20": [-3.62, -0.5, -2.77], "O233": [-2.15, -1.28, -3.97], "In7": [2.2, -4.18, -1.5], "O117": [-1.97, 1.73, -4.38], "O107": [-0.54, 4.82, 1.71], "O68": [0.57, -3.55, 3.74], "In24": [0.88, -4.73, 2.0], "O61": [0.23, -5.11, -1.08], "O84": [2.56, -4.74, 0.6], "O70": [-5.04, -1.83, -1.98], "O127": [1.3, 3.91, -4.17], "O97": [-4.78, 1.07, -3.27], "In45": [-1.57, -0.01, -5.7], "In23": [-0.26, 2.93, -5.25], "In51": [-0.46, 5.36, -3.18], "O73": [0.06, 1.13, -6.3], "In39": [-3.92, 2.81, -4.43], "O174": [2.4, 5.37, 3.31], "O109": [-1.48, 4.51, -4.8], "O66": [-4.69, -1.22, -4.86], "O78": [0.92, 3.58, -6.88]}}], "hydrogen's_vibrations_in_r²SCAN": {"charge": "+3", "stretches_with_only_that_bond's_atoms_moving_per_cm": [{"bond": "O112–H251", "length_angstrom": 0.973, "with_H": {"harmonic": 3625, "anharmonic_fundamental": 3434}, "with_D": {"harmonic": 2639, "anharmonic_fundamental": 2537}}], "harmonic_modes_of_its_H_with_all_other_atoms_held_per_cm": [690, 871, 3522], "their_zero_point_energy_eV": {"H": 0.315, "D": 0.223}}, "higher_forms_with_the_passivant": {"charge +3": {"r²SCAN": [{"eV_higher": 0.06, "net_spin_moment_mu_B": 0, "new_bonds_angstrom": {"In16–O184": 2.32, "In23–O78": 2.14, "In29–O116": 2.45, "In44–O111": 2.09, "In44–O117": 2.14, "O112–H251": 0.97, "Hf138–O227": 2.43, "Hf139–O250": 2.69}, "broken_bonds_angstrom": {"In20–O117": 3.12, "In23–O96": 3.02, "In23–O111": 3.16, "In44–O112": 3.38, "In44–O239": 3.76, "Hf138–O184": 2.92}}, {"eV_higher": 0.21, "net_spin_moment_mu_B": 0, "new_bonds_angstrom": {"In2–O216": 2.31, "In16–O184": 2.37, "In29–O116": 2.39, "In44–O111": 2.21, "In51–O61": 2.28, "O107–H251": 0.98, "Hf138–O227": 2.55, "Hf139–O220": 2.5, "Hf139–O250": 2.23}, "broken_bonds_angstrom": {"In2–O79": 2.89, "In24–O61": 3.53, "In34–O86": 2.74, "In51–O111": 3.17, "O129–Hf131": 2.96, "Hf139–O224": 3.35, "Hf141–O250": 3.32, "Hf166–O197": 3.37, "Hf169–O183": 3.34}}, {"eV_higher": 0.25, "net_spin_moment_mu_B": 0, "new_bonds_angstrom": {"In13–O174": 2.29, "In16–O184": 2.28, "In23–O78": 2.3, "In29–O91": 2.2, "In44–O117": 2.37, "O112–H251": 0.99, "Hf138–O227": 2.49}, "broken_bonds_angstrom": {"In1–O91": 2.63, "In8–O112": 3.25, "In13–O90": 2.66, "In20–O117": 2.79, "In23–O96": 2.72, "In23–O111": 2.9, "O91–Hf146": 3.1, "Hf138–O184": 2.88}}, {"eV_higher": 0.28, "net_spin_moment_mu_B": 0, "new_bonds_angstrom": {"In11–O83": 2.26, "In16–O184": 2.29, "In23–O78": 2.16, "In29–O91": 2.19, "In29–O106": 2.31, "In29–O116": 2.22, "In29–O201": 2.43, "In44–O111": 2.1, "In44–O117": 2.21, "In51–O61": 2.34, "O112–H251": 0.98, "Hf138–O227": 2.42}, "broken_bonds_angstrom": {"In3–O185": 2.7, "In20–O117": 2.97, "In23–O96": 2.95, "In23–O111": 3.05, "In24–O61": 3.09, "In29–O87": 3.48, "In29–O112": 3.44, "In42–O81": 2.75, "In44–O112": 2.88, "In44–O239": 3.71, "In51–O83": 2.94, "Hf138–O184": 2.93}}, {"eV_higher": 0.33, "net_spin_moment_mu_B": 0, "new_bonds_angstrom": {"In2–O216": 2.31, "In13–O174": 2.38, "In16–O184": 2.36, "In29–O116": 2.39, "In44–O111": 2.12, "In51–O61": 2.27, "O104–H251": 1.0, "Hf138–O227": 2.57, "Hf139–O220": 2.59, "Hf139–O250": 2.36}, "broken_bonds_angstrom": {"In2–O79": 2.83, "In8–O112": 2.75, "In13–O90": 2.58, "In15–O111": 2.79, "In24–O61": 3.49, "In51–O111": 3.3, "O129–Hf131": 3.1, "Hf139–O224": 3.29, "Hf166–O197": 3.02, "Hf169–O183": 3.26}}, {"eV_higher": 0.48, "net_spin_moment_mu_B": 0, "new_bonds_angstrom": {"In2–O216": 2.3, "In13–O174": 2.39, "In16–O184": 2.34, "In29–O116": 2.3, "In44–O111": 2.19, "In51–O61": 2.26, "O112–H251": 1.02, "Hf138–O227": 2.51, "Hf139–O220": 2.59, "Hf139–O250": 2.32}, "broken_bonds_angstrom": {"In2–O79": 2.88, "In8–O112": 2.8, "In13–O90": 2.57, "In23–O96": 2.58, "In24–O61": 3.47, "In51–O111": 3.15, "O129–Hf131": 3.08, "Hf138–O184": 2.85, "Hf139–O224": 3.31, "Hf166–O197": 3.05, "Hf169–O183": 3.26}}, {"eV_higher": 0.58, "net_spin_moment_mu_B": 0, "new_bonds_angstrom": {"In13–O174": 2.29, "In16–O184": 2.29, "In23–O78": 2.34, "In29–O91": 2.19, "In29–O116": 2.29, "In44–O117": 2.35, "O112–H251": 0.99, "Hf138–O227": 2.53}, "broken_bonds_angstrom": {"In1–O91": 2.64, "In13–O90": 2.64, "In20–O117": 2.74, "In23–O111": 2.94, "In29–O112": 2.83}}]}}, "charges_tried_and_not_held_with_the_passivant": {"r²SCAN": {"0": "an electron lay in the stack's own empty states, wholly or in part"}}, "run_times": ["r²SCAN relaxation in our DFT code, 58 runs (249 to 251 atoms): 114 to 1,061 s each on 16 vCPUs (AMD EPYC, Intel Xeon).", "search of the defect's forms with the learned potential PET-MAD, 6 runs (249 to 251 atoms): 270 to 703 s each on 16 vCPUs (AMD EPYC, Intel Xeon).", "r²SCAN single point with a search for lower states in our DFT code, 6 runs (249 to 251 atoms): 163 to 660 s each on 32 vCPUs (AMD EPYC, Intel Xeon).", "r²SCAN rough single points on the proposed forms in our DFT code, 21 runs (249 to 251 atoms): 37 to 263 s each on 16 vCPUs (AMD EPYC, Intel Xeon).", "relaxations with a learned potential, and not DFT, 9 runs (249 to 251 atoms): 8 to 20 s each on one shared H100.", "HSE06 relaxation in our DFT code, 4 runs (250 to 251 atoms): 23 to 82 s each on one H200.", "HSE06 single point with a search for lower states in our DFT code, 3 runs (250 to 251 atoms): 55 to 67 s each on one H200.", "HSE06 relaxation in our DFT code, 5 runs (249 to 250 atoms): 416 to 1,326 s each on 32 vCPUs (AMD EPYC, AMD EPYC 9755, Intel Xeon).", "HSE06 single point with a search for lower states in our DFT code, 2 runs (249 to 250 atoms): 2,757 to 3,703 s each on 32 vCPUs (Intel Xeon).", "HISS single point with a search for lower states in our DFT code, 2 runs (249 to 250 atoms): 1,940 to 2,146 s each on 32 vCPUs (AMD EPYC, Intel Xeon).", "HISS single point with a search for lower states in our DFT code (250 atoms): 83 s on one H200.", "TASK single point with a search for lower states in our DFT code, 2 runs (249 to 250 atoms): 154 to 523 s each on 32 vCPUs (AMD EPYC, AMD EPYC 9755).", "r²SCAN displacements of hydrogen in our DFT code (250 atoms): 1,427 s on 16 vCPUs (Intel Xeon).", "HSE06 relaxation in our DFT code (251 atoms): 31 s on one H100."]}